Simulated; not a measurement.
{"formula": "YOF", "space_group": "Fddd", "property": "quasiparticle band gap", "method": {"name": "G₀W₀ from r²SCAN, without phonons or spin–orbit coupling, but for the values that name the coupling", "program": "dft", "known_error": "In our tests on 11 crystals to which it gave over 7 eV, G₀W₀ from r²SCAN missed the measured band gap by 0.45 eV on average and by up to 0.9, and was too wide in all five oxides and too narrow in three of four fluorides."}, "notes": ["For the gap with spin–orbit coupling, each band edge is moved as the coupling moves it in r²SCAN.", "Excitons absorb light below this gap: by some tens of meV in a covalent semiconductor, by up to several tenths of an eV in an oxide, and by 1 to 4 eV where molecular ions or separate groups, such as NO₂⁻ or VO₄³⁻, hold them.", "The DFT code gives the quasiparticle levels, and our own scripts extrapolate them in plane waves and k-points and interpolate them onto a denser mesh of k-points.", "Coordinates of k are in the reciprocal axes of the conventional cell."], "caution": "Some of these results are doubtful; see the notes after them.", "structure": {"origin_choice": 2, "cell": {"a": 7.367, "b": 8.742, "c": 10.716}, "sites": [["Y", "16f", 0.125, 0.4248, 0.125], ["O", "16g", 0.125, 0.125, 0.4919], ["F", "16c", 0, 0, 0]], "relaxed_in": "r²SCAN", "starting_structure": "a calculated one from the Open Quantum Materials Database"}, "values": {"band_gap_eV": 7.66, "gap_type": "indirect", "valence_top_at": "near k = (0.48, 0, 0)", "conduction_bottom_at": "Γ", "least_direct_gap_eV": 7.81, "least_direct_gap_at": "Γ", "numerical_error_eV": 0.11, "quasiparticle_weight_at_valence_top": 0.79, "quasiparticle_weight_at_conduction_bottom": 0.86, "gap_between_the_same_states_in_r²SCAN_eV": 5.57, "gap_between_the_same_states_with_bare_exchange_eV": 15.2, "band_gap_with_spin_orbit_eV": 7.66, "least_direct_gap_with_spin_orbit_eV": 7.8}, "measured": ["Measured on YOF (R-3m): band gap 7.2 eV (powder)."], "ground_state": {"method": "r²SCAN", "program": "dft", "energy_above_hull_meV_per_atom": 64, "band_gap_eV": 5.57, "magnetic_order": "none"}, "notes_on_the_results": {"notes": ["Those differ slightly, which adds to the error of any difference between the runs, and can by itself fail a check.", "On 32 k-points, with the screening and the empty bands cut off at 100 eV, G₀W₀'s gap is an unconverged 7.01 eV. Extrapolating the mesh, from 16 and 32 points, changes that by −0.01 eV. Extrapolating the basis, by runs with harder PAW files and cutoffs of up to 260 eV on a coarser mesh, and by a remainder that is fitted to higher cutoffs in small cells, changes it by +0.66 eV. The numerical error is about ±0.11 eV, mostly from the basis.", "Leaving out phonons usually makes so wide a gap wider than the real one, but G₀W₀ itself can fall short here, and the two errors then partly cancel: against measured gaps with the phonons' narrowing removed, G₀W₀ from r²SCAN was 0.3 eV too narrow in MgO and 0.9 in LiF.", "Spin–orbit coupling changes r²SCAN's gap by under 0.02 eV.", "The remaining notes are on the crystal's structure and ground state.", "The crystal lies 64 meV per atom above another structure of this formula, a measured one (COD 2106385) in space group R-3m."]}, "run_times": {"this_property": ["G₀W₀@r²SCAN quasiparticle energies with their ground state, 3 runs (12 atoms, 440 bands, 100 eV screening cutoff): from 16 s (6 k-points) to 49 s (32 k-points) on 4 vCPUs (AMD EPYC), summing to 1.7 min.", "G₀W₀@r²SCAN quasiparticle energies with their ground state, 2 runs (12 atoms, 6 k-points): 4.0 min (470 bands, 105 eV screening cutoff) and 8.0 min (878 bands, 165 eV screening cutoff) on 4 vCPUs (AMD EPYC).", "G₀W₀@r²SCAN quasiparticle energies with their ground state (12 atoms, 6 k-points, 1,690 bands, 260 eV screening cutoff): 6.6 min on 16 vCPUs (AMD EPYC).", "r²SCAN single point with band energies, 2 runs (12 atoms, 4×4×4 k-mesh): 6 s (bands at 1 k-point) and 7 s (bands at 10 k-points) on 4 vCPUs (AMD EPYC).", "r²SCAN+SOC single point with band energies (12 atoms, 4×4×4 k-mesh, with a search for the band edges over many further k-points): 7 s on 16 vCPUs (AMD EPYC).", "Together these used 2.7 vCPU-hours."]}}